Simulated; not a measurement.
{"formula": "MgCo4(P2O7)4", "space_group": "P1", "property": "refractive index and optical absorption", "method": {"name": "r²SCAN+U by independent particles, moved to HSE06's gap, without excitons, local fields, phonons or spin–orbit coupling", "program": "dft", "known_error": "We have no test on magnets, and in our tests on 54 other crystals with direct gaps over 1.2 eV, it missed the refractive index measured below the gap by 3% on average."}, "notes": ["HSE06 can hold up moments and open a false gap in a compound that is really a metal, as many with one d electron or a mixed valence are.", "The onsets share the error of HSE06's gap. In our tests on 44 magnetic insulators of 3d metals, HSE06 missed the measured gap, mostly an edge of absorption, by 0.7 eV on average, and was usually too wide.", "Coordinates of k are in the reciprocal axes of the conventional cell.", "The remaining notes are on the crystal's structure and ground state.", "In our tests on oxides, the gap in r²SCAN with a U missed measured ones by 0.5 eV on average, and was about as often too wide as too narrow.", "r²SCAN+U can choose the wrong magnetic order, or give one to a crystal that really has none."], "caution": "Some of these results are doubtful; see the notes after them.", "structure": {"cell": {"a": 6.72, "b": 7.9, "c": 9.282, "alpha": 90.02, "beta": 108.95, "gamma": 90.52}, "sites": [["Mg", "1a", -0.0022, -0.0059, -0.0009], ["Co", "1a", 0.448, 0.8921, 0.5337], ["Co", "1a", 0.4566, 0.845, 0.0348], ["Co", "1a", 0.889, 0.3495, 0.5404], ["Co", "1a", 0.8864, 0.3914, 0.047], ["P", "1a", 0.1006, 0.1382, 0.3384], ["P", "1a", 0.1198, 0.5795, 0.8375], ["P", "1a", 0.2277, 0.6651, 0.2489], ["P", "1a", 0.234, 0.0764, 0.7446], ["P", "1a", 0.6412, 0.5381, 0.2429], ["P", "1a", 0.6393, 0.2026, 0.7389], ["P", "1a", 0.696, 0.0213, 0.3378], ["P", "1a", 0.7132, 0.7087, 0.8272], ["O", "1a", 0.0263, 0.1631, 0.6833], ["O", "1a", 0.0287, 0.5627, 0.2036], ["O", "1a", 0.0493, 0.176, 0.168], ["O", "1a", 0.0866, 0.2899, 0.4316], ["O", "1a", 0.0899, 0.5108, 0.6818], ["O", "1a", 0.0984, 0.449, 0.9514], ["O", "1a", 0.2218, 0.8093, 0.1343], ["O", "1a", 0.2479, 0.0135, 0.9062], ["O", "1a", 0.2644, 0.9293, 0.6486], ["O", "1a", 0.2681, 0.7304, 0.4108], ["O", "1a", 0.3155, 0.0544, 0.3933], ["O", "1a", 0.3315, 0.6768, 0.8963], ["O", "1a", 0.4039, 0.532, 0.2425], ["O", "1a", 0.4134, 0.2174, 0.7598], ["O", "1a", 0.5717, 0.7142, 0.6617], ["O", "1a", 0.5671, 0.0222, 0.1652], ["O", "1a", 0.643, 0.0331, 0.6599], ["O", "1a", 0.6391, 0.8721, 0.4216], ["O", "1a", 0.6634, 0.7082, 0.1704], ["O", "1a", 0.6793, 0.3494, 0.6483], ["O", "1a", 0.6741, 0.3913, 0.1458], ["O", "1a", 0.6819, 0.1961, 0.3968], ["O", "1a", 0.6948, 0.5387, 0.8933], ["O", "1a", 0.7021, 0.8607, 0.9277], ["O", "1a", 0.7812, 0.5321, 0.4074], ["O", "1a", 0.7983, 0.194, 0.9003], ["O", "1a", 0.9355, -0.008, 0.3474], ["O", "1a", 0.9539, 0.7302, 0.8278]], "relaxed_in": "r²SCAN+U (U = 2.3 eV on Co)", "starting_structure": "a calculated one from the Materials Project"}, "values": {"refractive_index_at_long_wavelengths": 3.1, "electronic_permittivity": 9.6, "refractive_index_at_589_nm": 2.4, "refractive_index_at_589_nm_by_polarisation": {"at 44° from a": 2.18, "at 46° from b": 2.36, "at 23° from c": 2.64}, "birefringence_at_long_wavelengths": 1.714, "birefringence_at_589_nm": 0.469, "abbe_number": null, "onset_of_direct_absorption_at_1_per_μm_eV": 0.58, "onset_above_band_gap_eV": 0.08, "onset_of_direct_absorption_at_10_per_μm_eV": 0.59, "direct_absorption_at_589_nm_per_μm": 9.0, "efficiency_of_an_ideal_solar_cell_0.5_μm_thick_by_direct_absorption_percent": 13.7}, "ground_state": {"method": "r²SCAN+U", "program": "dft", "energy_above_hull_meV_per_atom": 106, "magnetic_order": "ferrimagnetic", "kind_of_order_is_decided_in_this_method": false}, "notes_on_the_results": {"notes": ["Those differ slightly, which adds to the error of any difference between the runs, and can by itself fail a check.", "Every transition is moved up by 0.41 eV, which makes the least direct gap 0.58 eV, as in HSE06. The band gap in HSE06 is 0.50 eV, and without phonons nothing is absorbed between the two.", "The transition across r²SCAN+U's least direct gap, at the zone-boundary point k = (0.5, 0, 0), is weak: its Kane energy 2|p|²/m is 0.24 eV, as a mean over polarisations. No transition at that point up to 3.0 eV higher has a mean Kane energy of 1 eV. But absorption is strong just above that gap, so the transition across the least direct gap doesn't describe the edge.", "The polarisations' onsets lie close together: their spread, from where one reaches 1 per μm to where all do, is 0.02 eV.", "Up to 8 eV, the mean ε₂, smoothed by 0.1 eV, has peaks of 13 at 0.7 eV and 3.7 at 2.3 eV.", "Light of 589 nm lies above the direct gap, so the index there is the real part of a complex one, which we haven't tested and which can change fast with the wavelength. The mean index doesn't rise from 656 nm to 486, where it is 2.19 and 1.96, so it has no Abbe number.", "Sunlight (AM1.5G) offers 66.8 mA/cm² above the band gap of 0.50 eV, of which a film 500 nm thick on a mirror, with no reflection at its front, absorbs 62.5 by direct transitions. With only the radiative loss of a perfect absorber with that gap, a film's efficiency would be 13.7%. That is as uncertain as the absorption near the edge.", "The shift exceeds the gap that it corrects, so the strength of the absorption near the edge is uncertain. Where that absorption is strong, the index is uncertain too, even at long wavelengths. In a magnet one shift for all transitions is crude, and those within an ion's own shell, which colour many such crystals, are missing.", "The remaining notes are on the crystal's structure and ground state.", "The magnetic order is undecided, since the lowest states are too close to rank with confidence."]}, "run_times": {"this_property": ["HSE06 single point with band energies, 2 runs (41 atoms, 18 k-points, bands at 7 k-points, spin-polarised): 42 to 45 min each on 16 vCPUs (Intel Xeon).", "PBEsol+U single point, 2 runs (41 atoms, 8 k-points, spin-polarised): 2.8 to 4.6 min each on 4 vCPUs (Intel Xeon).", "PBEsol+U search for the lowest filling of the orbitals (41 atoms, 8 k-points, spin-polarised, light settings): 17 min on 4 vCPUs (Intel Xeon).", "PBEsol+U single point, 3 runs (41 atoms, 8 k-points, spin-polarised): 41 to 66 s each on 4 vCPUs (Intel Xeon), summing to 2.7 min.", "HSE06 single point with band energies (41 atoms, 18 k-points, bands at 7 k-points, spin-polarised): 7.6 min on 16 vCPUs (Intel Xeon).", "r²SCAN+U single point with independent-particle optics (41 atoms, 224 k-points, 112-point k-mesh for the optics, 272 bands, k·p interpolation between the k-points, spin-polarised): 18 min on 16 vCPUs (Intel Xeon).", "r²SCAN+U single point with independent-particle optics (41 atoms, 224 k-points, 1 k-point for the optics, 66 empty bands, spin-polarised): 50 min on 16 vCPUs (Intel Xeon).", "Together these used 45 vCPU-hours."]}}